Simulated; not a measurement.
{"formula": "Li6HO(PO4)", "space_group": "F-43m", "property": "band gap", "method": {"name": "HSE06, without phonons or spin–orbit coupling, but for the values that name the coupling", "program": "dft", "known_error": "In our tests on crystals other than halides to which it gave 4 to 6 eV, HSE06 missed 14 measured band gaps by 0.4 eV on average, nearly always too narrow, and 28 edges of absorption by as much, either way."}, "notes": ["HSE06's band edges were sought on its k-mesh, at points where the ground state's bands lie at or near their edges, and where its own levels pointed to a narrower gap. So a place that symmetry doesn't fix is usually taken from those bands, and is only rough.", "Coordinates of k are in the reciprocal axes of the conventional cell."], "structure": {"cell": {"a": 8.152}, "sites": [["Li", "24f", 0.2339, 0, 0], ["H", "4c", 0.25, 0.25, 0.25], ["P", "4d", 0.75, 0.75, 0.75], ["O", "4a", 0, 0, 0], ["O", "16e", 0.6408, 0.6408, 0.6408]], "relaxed_in": "r²SCAN", "starting_structure": "a calculated one from the Open Quantum Materials Database"}, "values": {"band_gap_eV": 5.78, "gap_type": "indirect", "valence_top_at": "X", "conduction_bottom_at": "near k = (0.29, 0.29, 0.29)", "least_direct_gap_eV": 5.95, "least_direct_gap_at": "near k = (0.3, 0.3, 0.3)", "band_gap_with_spin_orbit_eV": 5.78}, "ground_state": {"method": "r²SCAN", "program": "dft", "energy_above_hull_meV_per_atom": 74, "band_gap_eV": 5.16, "magnetic_order": "none"}, "notes_on_the_results": {"notes": ["Spin–orbit coupling doesn't change the gap in r²SCAN on this structure, and so is taken not to change HSE06's."]}, "run_times": {"this_property": ["HSE06 single point with band energies (13 atoms, 4×4×4 k-mesh, bands at 2 k-points): 8 s on 16 vCPUs (Intel Xeon).", "r²SCAN+SOC single point with band energies (13 atoms, 4×4×4 k-mesh, with a search for the band edges over many further k-points): 10 s on 16 vCPUs (Intel Xeon).", "Together these used 4.8 vCPU-minutes.", "Of these, the runs added for a study of the band edges with spin–orbit coupling (methods run: r²SCAN+SOC) used 2.7 vCPU-minutes.", "A calculation may also rest on runs that weren't added for it."]}}